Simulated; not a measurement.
{"title": "First ligand exchange, on chlorinated α-Al₂O₃(0001), with 5.1 terminal Cl and 5.1 bridging OH per nm²: AlMe₃ monomer binds at O–H and loses Me as CH₄", "sort": "first ligand exchange", "process": "Steps of this sort occur in a precursor's half-cycle of atomic layer deposition. These molecules and this surface are one of many combinations that were calculated for comparison, and need not be a working process.", "equation": "O–H* + AlMe₃ → O–AlMe₂* + CH₄", "notation": "A star marks what is bound to the surface. Me is methyl. AlMe₃ arrives as a monomer. Such compounds can form dimers or chains, and the energies leave out what it takes to part those.", "surface": "chlorinated α-Al₂O₃(0001), with 5.1 terminal Cl and 5.1 bridging OH per nm²", "molecules": ["AlMe₃, trimethylaluminium (TMA)", "CH₄, methane"], "series": [{"series": "on several surfaces: AlMe₃ monomer binds at X–H and loses Me as CH₄", "what_changes": "the surface", "here": "chlorinated α-Al₂O₃(0001), with 5.1 terminal Cl and 5.1 bridging OH per nm²"}, {"series": "on chlorinated α-Al₂O₃(0001), with 5.1 terminal Cl and 5.1 bridging OH per nm²: MMe₃ binds at O–H and loses Me as CH₄", "what_changes": "the central atom M", "here": "Al (monomer)"}, {"series": "on chlorinated α-Al₂O₃(0001), with 5.1 terminal Cl and 5.1 bridging OH per nm²: AlL₃ binds at O–H and loses L as HL", "what_changes": "the ligand L", "here": "Me (monomer)"}, {"series": "on chlorinated α-Al₂O₃(0001), with 5.1 terminal Cl and 5.1 bridging OH per nm²: a precursor of Al binds at O–H and loses Me as CH₄", "what_changes": "the rest of the precursor", "here": "AlMe₃ monomer"}], "method": {"slab": "The slab was cut from the bulk crystal, with 4 Al–O₃–Al layers, of which the lowest is held. One HCl was split at each outer Al. Its back has the same ending, which is held too. The cell has r²SCAN+rVV10's own lattice constants. For this record DFT relaxed all but the 49 held atoms of the slab's 168 (Al₅₆H₁₄O₈₄Cl₁₄), in a periodic cell of 12.58 by 12.58 Å at 120° (1.37 nm²) that is 30 Å high. Any DFT that went into making the slab beforehand, as for its lattice constants, was done in our DFT code, another plane-wave PAW code.", "dft": "Plane-wave PAW DFT in VASP 6.6.1, with a cutoff of 500 eV, the Γ point alone, Gaussian smearing of 0.01 eV and a dipole correction. Each gas is one molecule in a box, at the same cutoff. The PAW datasets are VASP's Al, C_GW_new, Cl_h, H_GW and O_GW_new, whose projectors are applied in real space on slabs. Structures were converged on r²SCAN+rVV10's own forces, to 0.03 eV/Å unless a doubt says otherwise, by our optimiser, in which a learned potential only chooses the next point. Each energy is then a single point from a fresh start, with its total moment held at a whole number. Where a closed shell on a slab had orbitals that polarise easily, or a narrow gap, a start with opposed moments was tried too, and a triplet if that won, if the gap was narrow or, in r²SCAN+rVV10, if one atom had filled and empty levels close together. A molecule with a small gap was tried at other total moments. Other methods began from r²SCAN+rVV10's moments, and on a slab kept an open shell's total. The lowest state is given, and that search can miss a lower one. The values in HSE06-D3(BJ), rev-vdW-DF2 and RPBE are such single points on r²SCAN+rVV10's structures, and not those methods' own minima or saddles. RPBE has no dispersion term, so can put a state that dispersion binds, as it does a large adsorbed molecule, far too high. Short launches in RPBE start each run, seed its spins, and print the charges of r²SCAN+rVV10's orbitals, which they then hold still. Their energies and forces, of which VASP can warn, aren't used.", "search": "Paths were searched with the potential PET-MAD (PET-MAD-S 1.6, learned from r²SCAN without spin), with D3(BJ) added. From 12 choices of reacting atoms it relaxed 224 poses with the bonds half made, tried to climb from 32 of them to saddles, and drove the bonds from 20 other starts, and found 16 paths, repeats included. The choices were of these sorts: at an OH bonded to three Al, with that group's own hydrogen; at an O atom bonded to three Al, with the proton of a neighbour, an OH bonded to three Al; at an OH bonded to three Al, with that group's own hydrogen, from a start that also touches an O atom bonded to three Al. A second learned potential made 172 further searches for saddles and relaxed 200 poses of the adsorbed gas. 5 of the lowest paths were then tried in DFT. The record gives one that runs downhill from the gas if there is one, and otherwise the lowest, preferring those without side reactions. Each saddle has a negative curvature in DFT, and was followed down on both sides. A lower path, or another reaction altogether, may exist. Any barrier between the gas and the path's start wasn't searched for in DFT.", "zero_point_terms": "They are harmonic, from the vibrations of 15 atoms at and around the reacting bonds, with all the others held. Each is for r²SCAN+rVV10's own states, and needn't suit a method whose value is between others. None is given for a value whose free molecule isn't wholly among those atoms. DFT's are from central differences of 0.03 Å, which soften the turning of an X–H, so that a free H₂'s or HF's reads up to about 200i cm⁻¹. "}, "known_errors": ["This sort of step missed our check against measurements. Against 4 measured apparent activation energies, of silanes with silica's OH and of water with Al–CH₃, with zero-point terms added, r²SCAN+rVV10 was off by 0.27 eV on average (31% of their mean size), and too low in 2. On the same structures the error was 0.26 eV (30%) in HSE06-D3(BJ), 0.28 eV (33%) in rev-vdW-DF2, 0.48 eV (56%) in RPBE. Of 5 differences over 0.3 eV between those cases, r²SCAN+rVV10 had the right sign in 3, and was off by 0.45 eV (55%) on average. One reference was measured in supercritical CO₂, and one is our slope through two measured rates. No barrier of a metal precursor, or on a nitride, was checked. As a rough test of energies, one molecule's ligand exchanges in r²SCAN+rVV10 released this share of a whole cycle's measured heat, which includes the film's condensation: 72% for Al₂O₃. These checks, and any counts of repeated searches, are from calculations in our DFT code, another code. On our DFT code's structures for 81 cases, VASP's barriers and energies differed from that code's by a mean 0.016 eV in r²SCAN+rVV10 (1.4% of their mean size), by 0.009 eV or less in HSE06-D3(BJ) and RPBE (under 1%), and by 0.031 eV in rev-vdW-DF2 (3%). In the 38 quickest of 64 cases that were repeated whole, r²SCAN+rVV10's values differed by a median 0.013 eV (1%). But three of those searches ended with another path or site, and had values up to fourfold, or 1.5 eV, apart.", "In 97 random steps of this kind, searched with one potential, a second search with twice the tries found a path more than 0.1 eV lower, or one with no barrier, in 16, where barriers averaged 0.9 eV. Three slower ones hadn't ended, and neither search can find a mechanism that wasn't among its routes.", "In our DFT code, a finer k-mesh moved barriers and reaction energies by under 0.01 eV on average (under 1%), and by 0.17 eV at most.", "Energies are electronic ones, extrapolated to no smearing, with no zero-point, thermal or entropy terms and no spin–orbit coupling. They hold for this slab and coverage, and the slab's size wasn't varied for this case."], "reacting_bonds": {"site_and_mechanism": "at an O atom bonded to three Al, with the proton of a neighbour, an OH bonded to three Al", "bonds_to_form": ["H158–C174", "Al169–O137"], "bonds_to_break": ["O141–H158", "Al169–C174"]}, "outcome": "Two saddles were found on the path.", "values": [{"quantity": "barrier", "definition": "The energy of saddle 1 less that of the adsorbed complex. It's the path's largest rise from a minimum to a later saddle. The path itself starts 0.13 eV above the latter, and no barrier between those two was calculated. In RPBE, another of the path's saddles or minima gives a larger value, which is the one given.", "eV": {"r²SCAN+rVV10": 1.25, "HSE06-D3(BJ)": 1.26, "rev-vdW-DF2": 1.23, "RPBE": 2.36}}, {"quantity": "saddle's energy from the gas", "definition": "The energy of saddle 1 less that of the reactants apart. It's negative where the saddle lies below the gas's level. In RPBE, another of the path's saddles or minima gives a larger value, which is the one given.", "eV": {"r²SCAN+rVV10": 0.71, "HSE06-D3(BJ)": 0.66, "rev-vdW-DF2": 0.75, "RPBE": 2.9}, "agreement": "The slab's 3 methods with dispersion agree on the sign, and span 0.09 eV, or 13% of r²SCAN+rVV10's value. RPBE, without dispersion, has the same sign as r²SCAN+rVV10."}, {"quantity": "reverse barrier", "definition": "The energy of saddle 1 less that of the path's end. It's the largest such rise on the way back from the path's end. In RPBE, another of the path's saddles or minima gives a larger value, which is the one given.", "eV": {"r²SCAN+rVV10": 2.74, "HSE06-D3(BJ)": 2.74, "rev-vdW-DF2": 2.68, "RPBE": 3.17}}, {"quantity": "largest rise", "definition": "Each method's own largest rise from one state to a later one, between the reactants and the products, among the states that it calculated. In r²SCAN+rVV10 it's from the adsorbed complex to saddle 1.", "eV": {"r²SCAN+rVV10": 1.25, "HSE06-D3(BJ)": 1.26, "rev-vdW-DF2": 1.23, "RPBE": 2.9}}, {"quantity": "adsorption energy", "definition": "The energy of the adsorbed complex less that of the reactants apart. It's negative where the gas binds, before it reacts. Only places near the reacting sites were searched.", "eV": {"r²SCAN+rVV10": -0.54, "HSE06-D3(BJ)": -0.6, "rev-vdW-DF2": -0.48, "RPBE": 0.55}, "agreement": "The slab's 3 methods with dispersion agree on the sign, and span 0.12 eV, or 22% of r²SCAN+rVV10's value. RPBE, without dispersion, has the opposite sign to r²SCAN+rVV10."}, {"quantity": "reaction energy", "definition": "The energy of the products apart less that of the reactants apart. It's negative where the step releases energy. The surface after was relaxed from this path's end, and may not be in its lowest form.", "eV": {"r²SCAN+rVV10": -1.93, "HSE06-D3(BJ)": -1.97, "rev-vdW-DF2": -1.83, "RPBE": -0.32}, "agreement": "The slab's 3 methods with dispersion agree on the sign, and span 0.14 eV, or 7% of r²SCAN+rVV10's value. RPBE, without dispersion, has the same sign as r²SCAN+rVV10."}, {"quantity": "reaction energy before anything leaves", "definition": "The energy of the path's end less that of the reactants apart.", "eV": {"r²SCAN+rVV10": -2.03, "HSE06-D3(BJ)": -2.08, "rev-vdW-DF2": -1.93, "RPBE": -0.26}, "agreement": "The slab's 3 methods with dispersion agree on the sign, and span 0.15 eV, or 7% of r²SCAN+rVV10's value. RPBE, without dispersion, has the same sign as r²SCAN+rVV10."}, {"quantity": "desorption energy of what leaves", "definition": "The energy of the products apart less that of the path's end. It includes the surface's relaxation afterwards, and no barrier to it was searched for.", "eV": {"r²SCAN+rVV10": 0.1, "HSE06-D3(BJ)": 0.11, "rev-vdW-DF2": 0.09, "RPBE": -0.05}}], "notes": ["A separate search over sites and conformers found no product of this equation alone that lies more than 0.05 eV below this path's.", "No rate is given, since the barrier or the vibrations that were calculated don't support one.", "HSE06-D3(BJ)'s exact exchange is on VASP's coarser grid (PRECFOCK = Fast). "], "states": {"about": "All of these are r²SCAN+rVV10's, unless a key names another method. An atom's number is its place in the cell, and a bonded neighbour is any atom within about 1.3 times the sum of the covalent radii, which at a saddle can be a mere contact. Energies count from the surface before the step, with any arriving gas far away. An imaginary wavenumber is from DFT's curvature along a direction that the optimiser's model gave, so its size is roughly a lower limit. Stiff vibrations are the harmonic ones above 1300 cm⁻¹, of the atoms around the reacting bonds alone. A slab's gap and edges are those of the whole thin slab at its k-points, surface states and underside included, so they aren't the material's own. Where a molecule has no bound empty level, its LUMO is a state of its box. The dipole is the whole cell's, and is positive where its positive end is on top. Bader's charges are from VASP's smooth valence density, in basins that critic2 found, and in tests lay up to 0.23 e from those of our DFT code (about 6% of Si's, and 10% of H's). ", "in_order": [{"state": "the surface before the step", "is": "a minimum", "lengths_Å": {"O141–H158": 0.97}, "stiff_vibrations_per_cm": [3602], "bonded_neighbours_Å": {"O137": "Al154 1.74, Al121 1.78, Al115 1.88", "O141": "H158 0.97, Al151 1.84, Al122 1.92, Al115 2.11", "H158": "O141 0.97"}, "bader_charges_e": {"O137": -1.65, "O141": -1.53, "H158": 0.67}, "gap_eV": {"r²SCAN+rVV10": 5.96, "HSE06-D3(BJ)": 6.88}, "band_edges_from_the_vacuum_eV": {"r²SCAN+rVV10": {"highest_filled": -8.76, "lowest_empty": -2.81}, "HSE06-D3(BJ)": {"highest_filled": -9.46, "lowest_empty": -2.58}}, "dipole_e_Å": -0.01}, {"state": "the arriving gas", "is": "a molecule of AlC₃H₉", "lengths_Å": {"Al169–C174": 1.95}, "stiff_vibrations_per_cm": [1435, 1438, 3000, 3064, 3094], "bonded_neighbours_Å": {"Al169": "C174 1.95, C170 1.95, C178 1.95", "C174": "H175 1.09, H176 1.10, H177 1.10, Al169 1.95"}, "bader_charges_e": {"Al169": 2.25, "C174": -0.66}, "homo_lumo_gap_eV": {"r²SCAN+rVV10": 5.73, "HSE06-D3(BJ)": 6.39}}, {"state": "the adsorbed complex", "is": "a minimum off the path, the lowest that was found with the gas whole, which may lie at another site", "energy_eV": -0.54, "lengths_Å": {"Al169–C174": 1.95, "Al169–Cl163": 2.6, "C170–H161": 2.03}, "stiff_vibrations_per_cm": [1434, 1438, 2999, 3070, 3087, 3569], "bonded_neighbours_Å": {"H161": "O143 1.00", "Cl163": "Al154 2.16, Al169 2.60", "Al169": "C178 1.95, C174 1.95, C170 1.99, Cl163 2.60", "C170": "H171 1.09, H172 1.10, H173 1.10, Al169 1.99", "C174": "H175 1.09, H177 1.10, H176 1.10, Al169 1.95"}, "bader_charges_e": {"H161": 0.65, "Cl163": -0.82, "Al169": 2.27, "C170": -0.62, "C174": -0.64, "sum over the atoms from the gas": 0.06}, "gap_eV": {"r²SCAN+rVV10": 4.08, "HSE06-D3(BJ)": 4.93}, "dipole_e_Å": 0.12, "other_bonds_since_the_reactants": "Cl163–Al169 formed"}, {"state": "the path's start", "is": "a minimum", "energy_eV": -0.4, "lengths_Å": {"H158–C174": 2.2, "Al169–O137": 4.24, "O141–H158": 0.99, "Al169–C174": 1.98}, "other_bonds_since_the_reactants": "Cl163–Al169 formed"}, {"state": "saddle 1", "is": "a saddle", "energy_eV": 0.71, "lengths_Å": {"H158–C174": 1.76, "Al169–O137": 2.46, "O141–H158": 1.02, "Al169–C174": 2.0}, "angles_deg": {"O141–H158–C174": 157, "Al169–C174–H158": 80, "C174–Al169–O137": 111}, "stiff_vibrations_per_cm": [1419, 1453, 2762, 2990, 3065, 3110], "bonded_neighbours_Å": {"O137": "Al154 1.80, Al121 1.85, Al115 2.05", "O141": "H158 1.02, Al151 1.85, Al122 1.92, Al115 2.08", "H158": "O141 1.02", "Al169": "C170 1.94, C178 2.00, C174 2.00", "C174": "H176 1.09, H177 1.09, H175 1.10, Al169 2.00"}, "bader_charges_e": {"O137": -1.68, "O141": -1.58, "H158": 0.64, "Al169": 2.26, "C174": -0.76}, "gap_eV": {"r²SCAN+rVV10": 5.14, "HSE06-D3(BJ)": 5.95}, "dipole_e_Å": 0.44, "other_bonds_since_the_reactants": "Al154–C178 formed"}, {"state": "intermediate 1", "is": "a minimum", "energy_eV": 0.63, "lengths_Å": {"H158–C174": 1.69, "Al169–O137": 1.99, "O141–H158": 1.04, "Al169–C174": 2.02}, "other_bonds_since_the_reactants": "Al154–C178 formed"}, {"state": "saddle 2", "is": "a saddle", "energy_eV": 0.66, "lengths_Å": {"H158–C174": 1.48, "Al169–O137": 1.96, "O141–H158": 1.16, "Al169–C174": 2.07}, "angles_deg": {"O141–H158–C174": 162, "Al169–C174–H158": 74, "C174–Al169–O137": 119}, "imaginary_wavenumber_per_cm": 650, "stiff_vibrations_per_cm": [1331, 1410, 1448, 1578, 2999, 3063, 3121], "bonded_neighbours_Å": {"O137": "Al154 1.85, Al121 1.89, Al169 1.96, Al115 2.23", "O141": "H158 1.16, Al151 1.84, Al122 1.90, Al115 2.03", "H158": "O141 1.16", "Al169": "C170 1.95, C178 2.04, C174 2.07, O137 1.96", "C174": "H176 1.09, H177 1.10, H175 1.10, Al169 2.07"}, "bader_charges_e": {"O137": -1.69, "O141": -1.57, "H158": 0.51, "Al169": 2.32, "C174": -0.83}, "gap_eV": {"r²SCAN+rVV10": 5.28, "HSE06-D3(BJ)": 6.1}, "dipole_e_Å": 0.4, "other_bonds_since_the_reactants": "Al154–C178 formed"}, {"state": "the path's end", "is": "a minimum", "energy_eV": -2.03, "lengths_Å": {"H158–C174": 1.09, "Al169–O137": 1.86, "O141–H158": 5.27, "Al169–C174": 5.66}, "bonded_neighbours_Å": {"O137": "Al154 1.85, Al169 1.86, Al121 1.88, Al115 2.08", "O141": "Al151 1.81, Al122 1.88, Al115 1.96, Al169 2.22", "H158": "C174 1.09", "Al169": "O137 1.86, O128 1.88, O141 2.22, C170 1.94, C178 2.16", "C174": "H158 1.09, H176 1.09, H177 1.09, H175 1.09"}, "bader_charges_e": {"O137": -1.7, "O141": -1.68, "H158": -0.02, "Al169": 2.38, "C174": 0.03}, "gap_eV": {"r²SCAN+rVV10": 5.59, "HSE06-D3(BJ)": 6.42}, "dipole_e_Å": 0.22, "other_bonds_since_the_reactants": "O128–Al169, O141–Al169 and Al154–C178 formed"}, {"state": "the surface after the step", "is": "a minimum", "lengths_Å": {"Al169–O137": 1.86}, "bonded_neighbours_Å": {"O137": "Al154 1.85, Al169 1.86, Al121 1.88, Al115 2.08", "O141": "Al151 1.81, Al122 1.88, Al115 1.96, Al169 2.23", "Al169": "O137 1.86, O128 1.88, O141 2.23, C170 1.94, C178 2.16"}, "bader_charges_e": {"O137": -1.7, "O141": -1.68, "Al169": 2.38}, "gap_eV": {"r²SCAN+rVV10": 5.6, "HSE06-D3(BJ)": 6.43}, "band_edges_from_the_vacuum_eV": {"r²SCAN+rVV10": {"highest_filled": -8.05, "lowest_empty": -2.45}, "HSE06-D3(BJ)": {"highest_filled": -8.64, "lowest_empty": -2.21}}, "dipole_e_Å": 0.23, "other_bonds_since_the_reactants": "O128–Al169, O141–Al169 and Al154–C178 formed"}, {"state": "the leaving gas", "is": "a molecule of CH₄", "lengths_Å": {"H158–C174": 1.09}, "bonded_neighbours_Å": {"H158": "C174 1.09", "C174": "H175 1.09, H176 1.09, H158 1.09, H177 1.09"}, "bader_charges_e": {"H158": 0.0, "C174": 0.0}, "homo_lumo_gap_eV": {"r²SCAN+rVV10": 9.68, "HSE06-D3(BJ)": 10.15}}]}, "structures": {"about": "Positions in Å of the reacting groups and the atoms that hold them, with the vacuum along +z. The slab is periodic in its plane, so two bonded atoms may be printed a cell apart. The minima and saddles are r²SCAN+rVV10's.", "the path's start": "Al115 7.15 -1.04 14.02; Al121 8.14 1.47 14.32; Al122 9.04 -3.18 14.36; O128 6.10 -2.07 15.20; O137 6.98 0.42 15.19; O141 8.73 -1.59 15.42; Al151 10.10 -0.45 15.89; Al154 5.55 1.12 15.85; H158 8.17 -1.64 16.24; Cl163 5.80 1.81 17.88; Al169 5.91 -0.31 19.23; C170 6.00 0.42 21.03; H171 6.02 -0.38 21.78; H172 5.13 1.04 21.26; H173 6.89 1.03 21.19; C174 7.48 -0.98 18.22; H175 8.02 -1.82 18.66; H176 8.16 -0.15 18.03; H177 6.98 -1.29 17.29; C178 4.20 -0.95 18.49; H179 3.67 -1.64 19.17; H180 3.48 -0.14 18.30; H181 4.35 -1.54 17.58", "saddle 1": "Al115 7.18 -1.06 14.07; Al121 8.11 1.48 14.39; Al122 9.05 -3.19 14.34; O128 6.11 -2.06 15.21; O137 7.02 0.43 15.45; O141 8.74 -1.58 15.34; Al151 10.13 -0.46 15.84; Al154 5.48 1.16 16.05; H158 8.29 -1.76 16.23; Cl163 5.85 2.56 17.72; Al169 7.17 -0.28 17.80; C170 8.02 0.87 19.12; H171 8.74 0.29 19.70; H172 7.25 1.25 19.79; H173 8.55 1.74 18.73; C174 8.17 -2.01 17.97; H175 7.62 -2.23 18.90; H176 9.19 -1.75 18.28; H177 8.24 -2.99 17.50; C178 5.18 -0.47 17.87; H179 5.29 -0.60 18.96; H180 4.36 0.26 17.88; H181 4.81 -1.42 17.49", "saddle 2": "Al115 7.20 -1.11 14.04; Al121 8.11 1.49 14.41; Al122 9.05 -3.18 14.35; O128 6.11 -2.04 15.22; O137 7.02 0.50 15.59; O141 8.72 -1.57 15.31; Al151 10.12 -0.49 15.81; Al154 5.39 1.22 16.11; H158 8.25 -1.69 16.36; Cl163 5.73 2.72 17.72; Al169 7.21 -0.09 17.44; C170 8.12 0.99 18.78; H171 8.80 0.38 19.38; H172 7.36 1.40 19.45; H173 8.69 1.84 18.42; C174 8.11 -1.92 17.82; H175 7.37 -1.97 18.64; H176 9.06 -1.64 18.27; H177 8.22 -2.97 17.54; C178 5.21 -0.28 17.81; H179 5.47 -0.26 18.88; H180 4.30 0.34 17.87; H181 4.89 -1.30 17.57", "the path's end": "Al115 7.25 -1.06 13.94; Al121 8.11 1.51 14.35; Al122 9.02 -3.13 14.39; O128 6.11 -2.02 15.38; O137 6.96 0.43 15.35; O141 8.60 -1.52 15.29; Al151 10.01 -0.52 15.82; Al154 5.48 1.21 16.15; H158 8.67 -3.91 19.98; Cl163 6.38 2.49 17.77; Al169 6.95 -0.91 16.64; C170 7.92 -1.33 18.26; H171 8.76 -2.03 18.17; H172 7.22 -1.76 18.98; H173 8.31 -0.40 18.71; C174 8.28 -4.53 20.78; H175 7.38 -4.07 21.19; H176 9.02 -4.63 21.57; H177 8.03 -5.52 20.38; C178 5.18 -0.21 17.68; H179 5.66 -0.07 18.65; H180 4.28 0.42 17.80; H181 4.75 -1.22 17.65"}, "run_times": ["search for the step's paths with the learned potential PET-MAD and D3(BJ) (181 atoms): 13,143 s on 16 vCPUs (AMD EPYC).", "first guesses at the step's saddles with the learned potential PET-MAD and D3(BJ) (181 atoms): 824 s on 16 vCPUs (AMD EPYC).", "searches for saddles and their ends with a learned potential, and not DFT, 3 runs (181 atoms): 38 to 426 s each on one shared H100.", "turning groups about their bonds, with no energies: 2 s on 4 vCPUs (Intel Xeon).", "relaxations with a learned potential, and not DFT, 2 runs (176 to 181 atoms): 24 to 59 s each on one shared H100.", "checks of the proposed structures with the learned potential PET-MAD and D3(BJ), 2 runs (181 atoms): 57 to 881 s each on 8 vCPUs (AMD EPYC).", "r²SCAN+rVV10 relaxation in VASP, with the learned potential PET-MAD choosing the steps, 9 runs (168 to 181 atoms): 546 to 1,814 s each on 32 vCPUs (AMD EPYC, Intel Xeon).", "r²SCAN+rVV10 single point in VASP, after a rough start in RPBE, 14 runs (168 to 181 atoms): 303 to 534 s each on 32 vCPUs (AMD EPYC, Intel Xeon).", "r²SCAN+rVV10 relaxation of a molecule in VASP, with the learned potential PET-MAD choosing the steps, 3 runs (5 to 13 atoms): 70 to 1,055 s each on 8 vCPUs (AMD EPYC, Intel Xeon).", "r²SCAN+rVV10 single point of a molecule in VASP, after a rough start in RPBE, 3 runs (5 to 13 atoms): 81 to 161 s each on 8 vCPUs (AMD EPYC, Intel Xeon).", "r²SCAN+rVV10 search for saddles and their ends in VASP, with the learned potential PET-MAD choosing the steps (181 atoms): 19,920 s on 32 vCPUs (Intel Xeon).", "search for the lowest product with the learned potential PET-MAD and D3(BJ) (181 atoms): 556 s on 16 vCPUs (AMD EPYC).", "rev-vdW-DF2 single point of a molecule in VASP, after a rough start in RPBE, 2 runs (5 to 13 atoms): 30 to 67 s each on 8 vCPUs (AMD EPYC).", "RPBE single point of a molecule in VASP, after a rough start in RPBE, 2 runs (5 to 13 atoms): 17 to 40 s each on 8 vCPUs (AMD EPYC).", "HSE06-D3(BJ) single point of a molecule in VASP, after a rough start in RPBE, 2 runs (5 to 13 atoms): 24 to 89 s each on 8 vCPUs (AMD EPYC).", "rev-vdW-DF2 single point in VASP, after a rough start in RPBE, 6 runs (168 to 181 atoms): 249 to 437 s each on 16 vCPUs (AMD EPYC, Intel Xeon).", "RPBE single point in VASP, after a rough start in RPBE, 6 runs (168 to 181 atoms): 293 to 404 s each on 16 vCPUs (AMD EPYC).", "HSE06-D3(BJ) single point in VASP, after a rough start in RPBE, 6 runs (168 to 181 atoms): 615 to 1,201 s each on 32 vCPUs (AMD EPYC, Intel Xeon).", "r²SCAN+rVV10 force constants by finite differences in VASP, 6 runs (168 to 181 atoms): 7,268 to 16,390 s each on 32 vCPUs (AMD EPYC, Intel Xeon).", "r²SCAN+rVV10 force constants by finite differences in VASP, 2 runs (5 to 13 atoms): 524 to 3,439 s each on 8 vCPUs (AMD EPYC)."]}